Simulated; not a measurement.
{"formula": "CsAl(NH2)4", "space_group": "P4/n", "property": "relaxed structure and formation energy", "method": {"name": "r²SCAN+rVV10", "program": "dft", "known_error": "On layered crystals in our tests, it missed measured formation enthalpies by 0.08 eV per atom and volumes by 1.9% on average. Its competing phases and elements may have used one too. Put on one zero, their energies agreed within 0.13 meV per atom in nine of ten, but about one magnetic run in fifty ended in another state."}, "notes": ["A learned potential took the relaxation's first steps, and DFT finished it. No distortion of lower symmetry was looked for, except any that an order of spins or orbitals brings, so the crystal may be unstable against one.", "The hull is built from a list of measured and predicted phases of these elements, in the same method. Most of those were relaxed by a learned potential and then loosely by DFT, which in a few left the potential's cell as it was.", "The formation energy leaves out zero-point energy, which matters with so much hydrogen, and in our tests those of compounds rich in N–H bonds lay 0.06 to 0.19 eV per atom below their measured enthalpies.", "A label such as H1 counts that element's sites, in the structure's order.", "The formation energy is relative to bcc Cs, fcc Al, N₂ molecules and H₂ molecules.", "Our list of phases has no other structure of this formula, so none was compared.", "The gap in r²SCAN+rVV10 is typically 20 to 30% too narrow, by our tests."], "caution": "Some of these results are doubtful; see the notes after them.", "values": {"formation_energy_eV_per_atom": -0.607, "energy_above_hull_meV_per_atom": 0, "cohesive_energy_eV_per_atom": 3.63, "band_gap_eV": 3.99, "gap_is_direct": false, "least_direct_gap_eV": 4.04, "density_g_per_cm3": 2.61, "volume_Å3_per_atom": 10.16, "magnetic_order": "none", "dimensions_of_bonding": 3, "is_polar": false, "nearest_neighbours_Å": {"N–H": 1.01, "Al–N": 1.85, "Cs–N": 3.36}, "neighbours": {"Cs": "12 N (4 at 3.36, 4 at 3.51 and 4 at 3.69 Å) [CsN₁₂ cuboctahedron]", "Al": "4 N at 1.85 Å [AlN₄ tetrahedron, angles 100 to 114°]", "N": "2 H at 1.01 Å (109° apart), 1 Al at 1.85 Å and 3 Cs (1 at 3.36, 1 at 3.51 and 1 at 3.69 Å)", "H1": "1 N at 1.01 Å, facing 1 N at 2.51 Å (N–H···N 168°)", "H2": "1 N at 1.01 Å, facing 1 N at 2.51 Å (N–H···N 157°)"}, "shortest_distances_of_other_pairs_Å": {"Cs–Al": 3.92}, "lowest_mixture_of_other_formulas": [{"formula": "Cs(NH3)NH2", "space_group": "Pnma", "share_of_atoms": 0.571, "formation_energy_eV_per_atom": -0.427, "structure_is_from": "the Materials Project"}, {"formula": "NH3", "space_group": "P2_13", "share_of_atoms": 0.286, "formation_energy_eV_per_atom": -0.365, "structure_is_from": "the Materials Project"}, {"formula": "AlN", "space_group": "P6_3mc", "share_of_atoms": 0.143, "formation_energy_eV_per_atom": -1.678, "structure_is_from": "the Materials Project"}], "energy_above_that_mixture_meV_per_atom": -19}, "measured": ["Measured at an unlisted temperature: a = 7.563 Å and c = 5.354 Å (Jacobs and Jänichen, Journal of the Less-Common Metals 159, 315, 1990; COD 1535955). The relaxed volume is 7.1% smaller. In the measured cell, the relaxed fractional coordinates put every atom but H within 0.16 Å of its measured place, and every H within 0.57 Å. A measured place of H is often rough, above all where it was found with X-rays, which hardly see H and put it too near the atom that it is bonded to.", "Measured: volume 11.03 Å³/atom (diffraction).", "Measured: volume 10.94 Å³/atom (diffraction)."], "structure": {"origin_choice": 2, "cell": {"a": 7.392, "c": 5.208}, "sites": [["Cs", "2c", 0.25, 0.25, 0.2486], ["Al", "2a", 0.25, 0.75, 0], ["N", "8g", 0.0763, 0.6696, 0.2284], ["H", "8g", 0.0341, 0.4101, 0.7958], ["H", "8g", 0.0702, 0.7279, 0.4043]], "relaxed_in": "r²SCAN+rVV10", "before_relaxation": {"source": "a calculated one from the Materials Project", "space_group": "P4/n", "origin_choice": 2, "cell": {"a": 7.506, "c": 5.262}, "sites": [["Cs", "2c", 0.25, 0.25, 0.2455], ["Al", "2a", 0.25, 0.75, 0], ["N", "8g", 0.0799, 0.6691, 0.2264], ["H", "8g", 0.0285, 0.4095, 0.7986], ["H", "8g", 0.0724, 0.7266, 0.4006]]}}, "notes_on_the_results": {"notes": ["The strongest bonds, judged by their lengths, form layers, but the longer bonds between those add up to enough for the network to count as three-dimensional. They wouldn't if all were about 0.1 Å longer, so calling it three-dimensional says little about how firmly the layers hold.", "No moments survive from a start with parallel spins.", "The band gap is indirect, from a point near k = (0.45, 0.48, 0.1) to Γ. The least direct gap lies at Γ. Here k is in the reciprocal axes of the conventional cell."]}, "run_times": {"relaxation_and_ground_state": ["The learned potential PET-MAD, first guess at the structure, which DFT may not use (28 atoms): 10 s on 4 vCPUs (Intel Xeon).", "r²SCAN+rVV10 single point, 2 runs (28 atoms): 5 s (128 k-points) and 6 s (45 k-points, spin-polarised) on 16 vCPUs (AMD EPYC).", "r²SCAN+rVV10 relaxation (28 atoms, 45 k-points, 8 steps): 8 s on 16 vCPUs (AMD EPYC).", "r²SCAN+rVV10 single point with band energies, 3 runs (28 atoms, 45 k-points): from 5 s (bands at 15 k-points) to 9 s (bands at 48 k-points) on 16 vCPUs (AMD EPYC), summing to 20 s.", "Together these used 11 vCPU-minutes."]}}